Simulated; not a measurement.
{"formula": "ScCoSn", "space_group": "P-62m", "property": "Bader charges", "method": {"name": "r²SCAN, with Bader's analysis of the density", "program": "our DFT code", "known_error": "In our tests on over 100 crystals, our DFT code's and VASP's mean charges of an element differed by 0.01 e in the median, and by about 0.3 e at most, in perchlorates, where our DFT code's match a calculation with all the electrons."}, "notes": ["Sites are numbered by element in the order of the structure's list, and are given only where an element's atoms differ by 0.05 e or more.", "A Bader charge is not an oxidation state: in a salt it's usually smaller, and in an alloy it also counts how the atoms share the space.", "Our own script averages the atoms' charges, and gives any maximum of the density on a bond between two like atoms of a non-metal or metalloid to those atoms.", "Electrons between the atoms, as in an electride, count as an atom's unless the density has a maximum there.", "The values leave out spin–orbit coupling.", "The remaining notes are on the crystal's structure and ground state.", "r²SCAN puts the magnetic metals Cr, Fe and Co too low in energy beside many of their compounds, so one that has been made can seem unstable, most of all where that element is among its competing phases.", "r²SCAN can give a metal moments that are too large, or that the real one lacks, and can choose the wrong order."], "caution": "The crystal's structure or ground state is in some doubt; see the notes after the results.", "structure": {"cell": {"a": 7.352, "c": 3.363}, "sites": [["Sc", "3f", 0.3914, 0, 0], ["Co", "1a", 0, 0, 0], ["Co", "2d", "1/3", "2/3", 0.5], ["Sn", "3g", 0.724, 0, 0.5]], "relaxed_in": "r²SCAN", "starting_structure": "a calculated one from the Alexandria database"}, "values": {"mean_charges_e": {"Sc": 1.49, "Co": -0.96, "Sn": -0.53}, "charges_of_unlike_sites_e": {"Co1": -0.74, "Co2": -1.06}, "mean_basin_volumes_Å3": {"Sc": 11.2, "Co": 18.1, "Sn": 23.1}}, "ground_state": {"method": "r²SCAN", "program": "our DFT code", "energy_above_hull_meV_per_atom": 41, "magnetic_order": "antiferromagnetic"}, "notes_on_the_results": {"notes": ["The remaining notes are on the crystal's structure and ground state.", "Another structure of this formula, one from the Materials Project in space group Pnma, lies 18 meV per atom below the crystal.", "In its magnetic order, a distortion shifts atoms by up to 0.03 Å, which is averaged out in the structure that is given."]}, "run_times": {"this_property": ["Our DFT code, r²SCAN single point with Bader charges (18 atoms, 360 k-points, spin-polarised): 1.9 min on 16 vCPUs (AMD EPYC)."]}}